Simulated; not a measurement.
{"formula": "CuCr3(PO4)4", "space_group": "Pm", "property": "band gap", "method": {"name": "HSE06, without phonons or spin–orbit coupling", "program": "dft", "known_error": "In our tests on 44 magnetic insulators of 3d metals, HSE06 missed the measured gap, mostly an edge of absorption, by 0.7 eV on average, and was usually too wide."}, "notes": ["Those differ slightly, which adds to the error of any difference between the runs, and can by itself fail a check.", "HSE06 can hold up moments and open a false gap in a compound that is really a metal, as many with one d electron or a mixed valence are.", "Coordinates of k are in the reciprocal axes of the conventional cell.", "The remaining notes are on the crystal's structure and ground state.", "r²SCAN binds monovalent Cu in oxides too weakly against divalent Cu and the metal, by about 0.1 eV for each Cu atom in our test against measurement. So it makes Cu₂O unstable against CuO and Cu, though the real one is stable.", "r²SCAN+U can choose the wrong magnetic order, or give one to a crystal that really has none."], "caution": "The crystal's structure or ground state is in some doubt; see the notes after the results.", "values": {"band_gap_eV": 0.59, "gap_type": "direct", "valence_top_at": "zone-boundary point k = (0, 0.5, 0)", "conduction_bottom_at": "zone-boundary point k = (0, 0.5, 0)", "least_direct_gap_eV": 0.59, "sizes_of_the_largest_moments_within_atomic_spheres_μB": {"Cr": 2.42, "Cu": 1.06, "O": 0.12}}, "structure": {"cell": {"a": 4.689, "b": 5.628, "c": 9.693, "beta": 90.45}, "sites": [["Cu", "1a", -0.0637, 0, 0.0265], ["Cr", "1a", 0.3207, 0, 0.5295], ["Cr", "1b", 0.4288, 0.5, 0.0697], ["Cr", "1b", 0.8196, 0.5, 0.5683], ["P", "1a", 0.4801, 0, 0.2101], ["P", "1a", 0.7611, 0, 0.7131], ["P", "1b", 0.2545, 0.5, 0.3853], ["P", "1b", 0.9943, 0.5, 0.8884], ["O", "1a", 0.0781, 0, 0.6875], ["O", "1a", 0.1598, 0, 0.1898], ["O", "1a", 0.5475, 0, 0.3633], ["O", "1a", 0.6968, 0, 0.8648], ["O", "1b", 0.0512, 0.5, 0.7354], ["O", "1b", 0.1879, 0.5, 0.2328], ["O", "1b", 0.5724, 0.5, 0.4099], ["O", "1b", 0.6777, 0.5, 0.9148], ["O", "2c", 0.1021, 0.2891, 0.4632], ["O", "2c", 0.1549, 0.2906, 0.9636], ["O", "2c", 0.6293, 0.215, 0.1369], ["O", "2c", 0.6055, 0.2106, 0.6344]], "relaxed_in": "r²SCAN+U (U = 1 eV on Cr)", "starting_structure": "a calculated one from the Alexandria database"}, "ground_state": {"method": "r²SCAN+U", "program": "dft", "energy_above_hull_meV_per_atom": 41, "band_gap_eV": 0.07, "magnetic_order": "ferrimagnetic", "kind_of_order_is_decided_in_this_method": false}, "notes_on_the_results": {"notes": ["Both edges belong to the majority spin.", "The remaining notes are on the crystal's structure and ground state.", "The magnetic order is undecided, since the lowest states are too close to rank with confidence."]}, "run_times": {"this_property": ["HSE06 single point with band energies, 2 runs (24 atoms, 30 k-points, spin-polarised): 98 s (bands at 5 k-points) and 2.4 min (bands at 9 k-points) on 16 vCPUs (AMD EPYC).", "PBEsol+U single point, 6 runs (24 atoms, 12 k-points, spin-polarised): 17 to 23 s each on 4 vCPUs (AMD EPYC), summing to 1.9 min.", "PBEsol+U search for the lowest filling of the orbitals (24 atoms, 12 k-points, spin-polarised, light settings): 33 s on 4 vCPUs (AMD EPYC).", "HSE06 single point with band energies (24 atoms, 30 k-points, bands at 9 k-points, spin-polarised): 6.3 min on 16 vCPUs (AMD EPYC).", "Together these used 2.9 vCPU-hours."]}}